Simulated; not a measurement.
{"formula": "Zr3Co5B2", "space_group": "P4/mbm", "property": "a calculation that gave no result", "of": {"calculation": "magnetocrystalline anisotropy", "settings": {"functional": "r2SCAN", "self-consistent": false}}, "method": {"name": "magnetocrystalline anisotropy, for the crystal as relaxed in r²SCAN", "program": "dft"}, "notes": ["The remaining notes are on the crystal's structure and ground state.", "r²SCAN puts the magnetic metals Cr, Fe and Co too low in energy beside many of their compounds, so one that has been made can seem unstable, most of all where that element is among its competing phases.", "r²SCAN can give a metal moments that are too large, or that the real one lacks, and can choose the wrong order."], "caution": "The crystal's structure or ground state is in some doubt; see the notes after the results.", "structure": {"cell": {"a": 9.022, "c": 3.068}, "sites": [["Zr", "2a", 0, 0, 0], ["Zr", "4g", 0.1747, 0.6747, 0], ["Co", "2c", 0, 0.5, 0.5], ["Co", "8j", 0.0686, 0.2312, 0.5], ["B", "4g", 0.3827, 0.8827, 0]], "relaxed_in": "r²SCAN", "starting_structure": "a guess, made by putting other elements into another crystal's structure, and relaxing or resizing it with learned potentials"}, "ground_state": {"method": "r²SCAN", "program": "dft", "energy_above_hull_meV_per_atom": 64, "magnetic_order": "ferromagnetic", "kind_of_order_is_decided_in_this_method": false}, "notes_on_the_results": {"notes": ["The anisotropy is not settled, since the spins' response to spin–orbit coupling comes out unstable. An unstable response may be the method's fault, or the calculated collinear order may be no minimum.", "The remaining notes are on the crystal's structure and ground state.", "The magnetic order is undecided, since the lowest states are too close to rank with confidence."]}, "run_times": {"this_calculation": ["r²SCAN single point with force-theorem magnetic anisotropy, stopped by an error, 3 runs (20 atoms, 162 k-points, spin-polarised): 57 s to 3.2 min each on 16 vCPUs (AMD EPYC), summing to 7.1 min."]}}